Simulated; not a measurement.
{"material": "I-42d CuPN₂(100) on Pnma GeSe(100)", "family": "junctions of semiconductors and insulators", "design": {"substrate": "GeSe", "film": "CuPN2", "fit": 1}, "method": "One abrupt interface between two stoichiometric slabs in vacuum, at 0 K, with the film strained to the substrate. Indices are on the axes of each space group's standard setting. Each crystal was relaxed beforehand in r²SCAN+rVV10 in VASP. The learned potential PET-MAD ranked its faces and endings, and with D3 chose the arrangement, and but for magnetic metals and some other magnets set the film's thinning and inner displacements and each slab's far face, which DFT holds as they are. r²SCAN+rVV10 in our DFT code (PAW, 480 eV, dipole correction) relaxed up to 6 Å on each side of the interface, and the same atoms of each slab alone, for up to three pairs of endings. The values are those of the pair with the highest work of separation less the cost of its two cuts, which is the potential's less what the bare slabs gain in DFT. That pair's bare film is then compared, by its shape, with a table, made once beforehand, of the substrates that this library's calculations relaxed for the same cut of its face. Here the most like of them lies clearly above the lowest in a cell that tiles this one, of those with no more paired anions. So the film is also started from that lowest slab, strained to fit, and relaxed and run in the same way as the search's. It ends 0.23 J/m² lower, so the work of separation, the film's bare levels and the dipole are that film's. The field that carries the film's band edges to the interface in the joined cell is still fitted with the search's own film. Band edges are those of the unstrained bulk crystals in HSE06, plus any spin–orbit shift, lined up by the atoms' potentials in each slab's middle, and followed to the interface along any field there. The spin–orbit shifts of GeSe and CuPN₂ are from r²SCAN in VASP.", "check_against_measurements": {"summary": "The valence offsets were compared with published measurements on 103 pairs, whatever face was measured, and the conduction offsets on 40, many of them derived from measured gaps. They were 0.91 and 0.93 eV off (root mean square). Half of the valence offsets were within 0.38 eV, but 19 missed by over 1 eV, and the worst by 3.9 eV. Sorted afterwards, those with a face that is said to be made neutral by a partly filled plane, or with a warning of a field, did no better than predicting no change, and those with a gap of over 6 eV were about 1.2 eV off. The work and the dipole are unchecked. About a fifth of the library was added after this comparison: most of its magnets, ordered alloys and semimetals, every crystal of over 24 atoms, and those with Pr, Nd or a noble gas.", "properties": {"valence offset": {"bar": "missed, with a mean error in a change of 0.92 eV, against a bar of 0.35 and 1.76 for predicting no change", "least_change_taken_as_resolved": "0.95 eV"}, "conduction offset": {"bar": "missed, with a mean error in a change of 0.70 eV, against a bar of 0.35 and 1.42 for predicting no change", "least_change_taken_as_resolved": "0.95 eV"}}}, "known_limit": "Our DFT code often warns that a k-mesh, which is shifted off Γ, lacks the crystal's symmetry. For 107 bulk crystals with that warning, the HSE06 gaps were within 0.1 eV of VASP's. Its effect on the slabs is untested.", "warnings": ["Nothing tests how far the two crystals would react in time, or whether this interface could be grown. Other faces, endings or oxygen contents can give very different values."], "caution": "Some of these results are doubtful; see the notes after them.", "substrate": {"formula": "GeSe", "space_group": "Pnma", "lattice_lengths_A": [10.904, 3.785, 4.571], "face": "(100)", "cells_in_the_ending": 1, "outer_planes_before_relaxing": "GeSe, GeSe at 2.6 Å", "on_the_relaxed_bare_face": "each element's outermost atom lies at a depth of 0.0 Å for Ge and 0.2 Å for Se", "hse06_gap_eV": 1.33, "r2scan_rvv10_gap_without_spin_orbit_coupling_eV": 1.04, "spin_orbit_coupling_included": true, "bare_ionisation_energy_eV": 4.96, "bare_electron_affinity_eV": 3.63}, "film": {"formula": "CuPN2", "space_group": "I-42d", "lattice_lengths_A": [4.45, 4.45, 7.667], "face": "(100)", "cells_in_the_ending": 1, "outer_planes_before_relaxing": "CuP, N at 0.7 Å, N₂ at 1.1 Å, N at 1.5 Å (the cut goes through a plane of Cu₂P₂, and leaves it partly filled, with CuP)", "on_the_relaxed_bare_face": "each element's outermost atom lies at a depth of 0.0 Å for N, 0.5 Å for Cu and 0.7 Å for P", "note": "The lattice lengths are the unstrained crystal's, and the bare levels the strained film's.", "hse06_gap_eV": 3.29, "r2scan_rvv10_gap_without_spin_orbit_coupling_eV": 2.12, "spin_orbit_coupling_included": true, "bare_ionisation_energy_eV": 6.1, "bare_electron_affinity_eV": 2.81}, "fit": "1 cell of CuPN₂(100) on 2 of GeSe(100), with [010] along [001], in 34.6 Å² and 104 atoms; the film is strained by +2.7% and −1.3% in the plane and −0.5% along its normal", "values": {"valence_offset_eV": -0.31, "conduction_offset_eV": 1.65, "work_of_separation_J_per_m2": null, "shortest_distance_across_A": 1.86, "interface_dipole_eV": 0.83, "alignment": "straddling (type I), with the lower conduction edge in GeSe and the higher valence edge in GeSe"}, "standard_errors": {}, "definitions": {"valence_offset_eV": "The film's valence edge less the substrate's.", "conduction_offset_eV": "The film's conduction edge less the substrate's.", "work_of_separation_J_per_m2": "The energy to part the interface into two relaxed slabs, with the film still strained.", "shortest_distance_across_A": "The shortest distance between an atom of the substrate and one of the film.", "interface_dipole_eV": "How far joining raises the film's levels against the substrate's, from where a common vacuum level puts them."}, "search": ["GeSe ends, before relaxing and in one cell of its face, in GeSe, GeSe at 2.6 Å", "CuPN₂ ends, before relaxing and in one cell of its face, in CuP, N at 0.7 Å, N₂ at 1.1 Å, N at 1.5 Å (the cut goes through a plane of Cu₂P₂, and leaves it partly filled, with CuP)"], "other_endings": [], "bonding": "shortest distance across 1.86 Å (N–Ge, the film's atom first); contacts within 1.17 times their covalent radii and 0.7 Å of both atoms' shortest: N–Ge 5.8 per nm² at 1.86 Å, Cu–Se 2.9 per nm² at 2.33 Å, P–Se 2.9 per nm² at 2.39 Å, Cu–Ge 2.9 per nm² at 2.43 Å, P–Ge 2.9 per nm² at 2.55 Å", "structure": {"cell_A": [[0.0, 4.571, 0.0], [-7.571, 0.0, 0.0], [0.0, 0.0, 57.6]], "symbols": "Ge Se Se Ge Ge Se Se Ge Ge Se Se Ge Ge Se Se Ge Ge Se Se Ge Ge Se Se Ge Ge Se Se Ge Ge Se Se Ge Ge Se Se Ge Ge Se Se Ge Cu P N N N N Cu Cu P P N N N N Cu Cu P P N N N N Cu Cu P P N N N N Cu Cu P P N N N N Cu Cu P P N N N N Cu Cu P P N N N N Cu Cu P P N N N N Cu P", "substrate_atoms": 40, "positions_from_the_learned_potential_A": [[-0.95, 2.82, 6.89], [-2.84, 4.54, 7.1], [-0.95, 2.26, 9.36], [-2.84, 0.55, 9.58], [-0.95, 4.04, 12.41], [-2.84, 2.34, 12.68], [-0.95, 0.05, 14.9], [-2.84, 1.75, 15.17], [-0.95, 2.82, 17.86], [-2.84, 4.52, 18.13], [-0.95, 2.23, 20.36], [-2.84, 0.53, 20.62], [-0.95, 4.04, 23.31], [-2.84, 2.34, 23.58], [-0.95, 0.05, 25.81], [-2.84, 1.75, 26.08], [-1.1, 3.17, 28.48], [-2.86, 0.14, 29.14], [-0.93, 2.26, 31.26], [-2.29, 1.03, 32.92], [-4.74, 2.82, 6.89], [-6.63, 4.54, 7.1], [-4.73, 2.26, 9.36], [-6.63, 0.55, 9.58], [-4.73, 4.04, 12.41], [-6.62, 2.34, 12.68], [-4.73, 0.05, 14.9], [-6.62, 1.75, 15.17], [-4.73, 2.82, 17.86], [-6.62, 4.52, 18.13], [-4.73, 2.23, 20.36], [-6.62, 0.53, 20.62], [-4.73, 4.04, 23.31], [-6.62, 2.34, 23.58], [-4.73, 0.05, 25.81], [-6.62, 1.75, 26.08], [-4.69, 3.08, 28.76], [-6.63, 0.17, 29.02], [-4.71, 2.34, 31.32], [-6.65, 0.61, 31.47], [-4.99, 0.56, 50.03], [-2.11, 1.75, 50.71], [-3.05, 0.59, 50.07], [-0.87, 2.12, 49.65], [-5.08, 2.86, 49.66], [-6.74, 0.17, 49.14], [-1.93, 3.77, 49.47], [-3.59, 2.07, 48.74], [-5.89, 3.51, 48.44], [-0.13, 1.3, 48.45], [-6.84, 2.43, 47.59], [-4.91, 4.28, 47.31], [-1.14, 0.51, 47.41], [-3.0, 2.39, 46.95], [-5.76, 1.25, 46.3], [-0.28, 3.57, 46.26], [-2.07, 1.24, 46.29], [-3.94, 3.55, 46.27], [-2.99, 0.1, 45.5], [-1.14, 1.99, 45.14], [-4.88, 2.77, 45.14], [-6.79, 0.09, 44.78], [-2.04, 3.53, 44.04], [-3.97, 1.22, 44.04], [-5.86, 3.52, 44.05], [-0.16, 1.23, 44.05], [-6.79, 2.38, 43.33], [-4.92, 4.27, 42.93], [-1.09, 0.48, 42.93], [-3.01, 2.38, 42.57], [-5.82, 1.25, 41.83], [-0.19, 3.5, 41.83], [-2.07, 1.24, 41.84], [-3.94, 3.52, 41.84], [-3.01, 0.09, 41.11], [-1.14, 1.99, 40.72], [-4.88, 2.77, 40.72], [-6.79, 0.09, 40.36], [-2.04, 3.53, 39.62], [-3.97, 1.22, 39.62], [-5.86, 3.52, 39.63], [-0.16, 1.23, 39.62], [-6.79, 2.38, 38.9], [-4.92, 4.27, 38.5], [-1.09, 0.48, 38.5], [-3.0, 2.38, 38.16], [-5.81, 1.26, 37.43], [-0.2, 3.51, 37.38], [-2.06, 1.24, 37.4], [-3.94, 3.52, 37.42], [-3.01, 0.09, 36.68], [-1.12, 1.98, 36.3], [-4.9, 2.76, 36.33], [-6.75, 0.12, 36.01], [-1.99, 3.55, 35.22], [-4.03, 1.22, 35.2], [-5.88, 3.52, 35.23], [-0.12, 1.22, 35.19], [-6.79, 2.4, 34.5], [-4.99, 4.31, 34.1], [-0.97, 0.38, 34.11], [-3.06, 2.43, 33.92], [-0.05, 3.58, 33.0], [-3.87, 3.61, 33.14]], "relaxed_positions_A": [[-0.95, 2.82, 6.89], [-2.84, 4.54, 7.1], [-0.95, 2.26, 9.36], [-2.84, 0.55, 9.58], [-0.95, 4.04, 12.41], [-2.84, 2.34, 12.68], [-0.95, 0.05, 14.9], [-2.84, 1.75, 15.17], [-0.95, 2.82, 17.86], [-2.84, 4.52, 18.13], [-0.95, 2.23, 20.36], [-2.84, 0.53, 20.62], [-0.95, 4.04, 23.31], [-2.84, 2.34, 23.58], [-0.95, 0.05, 25.81], [-2.84, 1.75, 26.08], [-1.09, 3.19, 28.43], [-2.85, 0.16, 29.08], [-0.97, 2.24, 31.25], [-2.28, 1.02, 32.94], [-4.74, 2.82, 6.89], [-6.63, 4.54, 7.1], [-4.73, 2.26, 9.36], [-6.63, 0.55, 9.58], [-4.73, 4.04, 12.41], [-6.62, 2.34, 12.68], [-4.73, 0.05, 14.9], [-6.62, 1.75, 15.17], [-4.73, 2.82, 17.86], [-6.62, 4.52, 18.13], [-4.73, 2.23, 20.36], [-6.62, 0.53, 20.62], [-4.73, 4.04, 23.31], [-6.62, 2.34, 23.58], [-4.73, 0.05, 25.81], [-6.62, 1.75, 26.08], [-4.69, 3.09, 28.76], [-6.65, 0.17, 28.98], [-4.71, 2.4, 31.27], [-6.65, 0.58, 31.47], [-4.98, 0.55, 50.05], [-2.1, 1.74, 50.73], [-3.04, 0.58, 50.1], [-0.86, 2.11, 49.68], [-5.07, 2.85, 49.69], [-6.73, 0.16, 49.16], [-1.92, 3.76, 49.49], [-3.58, 2.06, 48.77], [-5.87, 3.5, 48.46], [-0.11, 1.29, 48.48], [-6.82, 2.42, 47.61], [-4.9, 4.27, 47.33], [-1.13, 0.5, 47.43], [-2.99, 2.38, 46.97], [-5.75, 1.24, 46.32], [-0.26, 3.56, 46.29], [-2.06, 1.23, 46.31], [-3.93, 3.53, 46.29], [-2.98, 0.09, 45.52], [-1.12, 1.98, 45.17], [-4.87, 2.75, 45.17], [-6.78, 0.08, 44.81], [-2.02, 3.52, 44.07], [-3.96, 1.21, 44.07], [-5.84, 3.51, 44.08], [-0.15, 1.22, 44.08], [-6.78, 2.37, 43.35], [-4.91, 4.26, 42.95], [-1.08, 0.47, 42.95], [-2.99, 2.37, 42.59], [-5.81, 1.24, 41.86], [-0.17, 3.49, 41.85], [-2.06, 1.22, 41.86], [-3.93, 3.51, 41.86], [-2.99, 0.08, 41.14], [-1.12, 1.98, 40.74], [-4.87, 2.75, 40.74], [-6.78, 0.08, 40.38], [-2.02, 3.52, 39.64], [-3.96, 1.21, 39.64], [-5.84, 3.51, 39.65], [-0.15, 1.22, 39.65], [-6.78, 2.37, 38.92], [-4.91, 4.26, 38.53], [-1.08, 0.47, 38.53], [-2.99, 2.36, 38.17], [-5.79, 1.25, 37.44], [-0.2, 3.49, 37.42], [-2.05, 1.22, 37.42], [-3.93, 3.51, 37.43], [-3.0, 0.07, 36.69], [-1.11, 1.96, 36.3], [-4.9, 2.76, 36.33], [-6.76, 0.1, 36.01], [-1.99, 3.53, 35.19], [-4.03, 1.2, 35.23], [-5.87, 3.51, 35.23], [-0.11, 1.21, 35.2], [-6.79, 2.38, 34.49], [-4.98, 4.3, 34.11], [-0.98, 0.38, 34.1], [-3.08, 2.4, 33.91], [-0.11, 3.54, 32.98], [-3.85, 3.61, 33.16]], "largest_force_eV_per_A": 0.018}, "notes_on_the_results": {"warnings": ["Alone, the slab of CuPN₂ has states deep in its gap, as a face that isn't fully reconstructed does. Its bare levels, the dipole and the work may therefore be far from a real surface's, and so may the line-up where the crystals hardly bond.", "The joined cell has next to no gap in r²SCAN, so the offsets depend on how the states there are filled.", "The joined cell has rearranged, moving an atom of Ge in GeSe by 1.6 Å, and another search could end elsewhere.", "The calculated cell of GeSe differs in shape from its measured one by over 5%, so the fit and the strains may not be the real crystal's.", "Alone, the slab of CuPN₂ has rearranged, moving an atom of Cu by 2.6 Å. Its bare levels are that slab's, and the work is measured against it.", "The joined cell is the search's own, and wasn't started again from the lower bare film, so it may not be the lowest. A lower one would have a higher work, and could have another line-up and dipole.", "The comparison with measurements had each search's own bare slabs and joined cell, so it doesn't test a work that is found this way."], "why_null": "Values of work_of_separation_J_per_m2 that aren't known to be sound are left out."}, "run_times": ["structure search with the learned potential PET-MAD and D3 (104 atoms): 269 s on 16 vCPUs (AMD EPYC).", "r²SCAN+rVV10 potentials and edges of a bulk crystal in our DFT code, 2 runs (8 atoms): 6 to 7 s each on 16 vCPUs (AMD EPYC).", "HSE06 band edges of a bulk crystal in our DFT code, 2 runs (8 atoms): 8 to 10 s each on 16 vCPUs (AMD EPYC).", "r²SCAN+rVV10 relaxation of a slab in our DFT code, 3 runs (40 to 104 atoms): 45 to 193 s each on 16 vCPUs (AMD EPYC, Intel Xeon).", "r²SCAN+rVV10 single point of a slab in our DFT code, 3 runs (40 to 104 atoms): 61 to 195 s each on 16 vCPUs (AMD EPYC, Intel Xeon).", "r²SCAN+rVV10 relaxation of the film that starts from the table's slab in our DFT code (64 atoms): 245 s on 16 vCPUs (Intel Xeon).", "r²SCAN+rVV10 single point of the film that starts from the table's slab in our DFT code (64 atoms): 46 s on 16 vCPUs (Intel Xeon).", "HSE06 band edges of GeSe, at listed points and over the zone, in our DFT code (8 atoms): 22 s on 16 vCPUs (Intel Xeon).", "HSE06 band edges of CuPN₂, at listed points and over the zone, in our DFT code (8 atoms): 13 s on 16 vCPUs (AMD EPYC)."]}